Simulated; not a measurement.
{"series": "A molecule breaks one of a surface atom's bonds (the etchant: HCl; the proton's relay: none; the surface: amorphous SiO₂ with 4.1 F per nm²; the site: 2; the atom's end groups at first: F₂; the kind of bond: one to the solid; the earlier steps' gas: HF)", "what_changes": "the number of earlier steps on that atom", "about": "These values are gathered from the members' own records, and the series may have further members that aren't given here. A pair of members is compared in the methods that have both. The methods disagree on it if two put it in opposite orders, each by more than any stated margin, and it's otherwise too close to tell if one is within that margin. Signs are counted likewise. A percentage is null where the mean size is within the margin. Agreement between methods doesn't show that they're right.", "quantities": [{"quantity": "the barrier from the lowest earlier minimum on the surface to the saddle, in eV", "methods_and_checks": ["Plane-wave PAW DFT on slabs in VASP 6.6.1, with no zero-point terms. A learned potential proposed the structures, r²SCAN+rVV10 converged them, and any other method is a single point on those. Where 17 saddles from the same search were set against experiments, mostly for small molecules on silicon and metals, r²SCAN+rVV10's energy from the gas was off by 0.38 eV on average (70% of their mean size), and too low in 16. Against seven measured activation energies of eliminations from silanes, halodisilanes and germanes in the gas, r²SCAN+rVV10 with zero-point terms was off by 0.18 eV on average (8%), and missed our mark on the changes between like reactions (0.28 eV off, or about 100% of their mean size). On those molecules ωB97M-V (7%) and CCSD(T) (5%) met our marks. The highest step of one atom's removal didn't predict the measured activation energies of eight whole etches of Si and SiO₂, and missed our mark. Three of those, all by halogens or their atoms, had a stage for which no path to a stable product was found, and the other five were off by 0.8 eV on average (about 80%). These checks, and any counts of repeated searches, are from calculations in our DFT code, another code. The quickest 26 of 28 steps that were searched afresh in both codes had the same sort of outcome, though in one a search found only a part of the path. Their r²SCAN+rVV10 barriers and other energies differed by a mean 0.018 eV (under 2%), and by at most 0.05 eV but for two reaction energies (0.13 and 0.28 eV), whose searches probably found different products. The other 2 weren't compared. RPBE has no dispersion term, so can put a state that dispersion binds, as it does a large adsorbed molecule, far too high. The methods' agreement is therefore also counted without it. A value “on a cluster” is a hybrid's on the slab, corrected to the named method on a cluster that is cut from it, and so isn't independent of that hybrid's."], "members": [{"member": "0, (*O)₂SiF₂, bond to *O (a back bond)", "note": "Its own record lists a doubt.", "r²SCAN+rVV10": 1.44, "CCSD(T) on a cluster": 1.75, "HSE06-D3(BJ)": 1.53, "rev-vdW-DF2": 1.4, "RPBE": 1.61, "ωB97M-V on a cluster": 1.62}, {"member": "1, (*O)SiF₃, bond to *O (a back bond)", "note": "Its own record lists a doubt.", "r²SCAN+rVV10": 1.27, "CCSD(T) on a cluster": 1.58, "HSE06-D3(BJ)": 1.35, "rev-vdW-DF2": 1.21, "RPBE": 1.47, "ωB97M-V on a cluster": 1.45}], "agreement": {"margin": 0.03, "all methods but CCSD(T) on a cluster and RPBE and ωB97M-V on a cluster": {"on_each_member's_sign": {"agree": 2, "disagree": 0}, "on_each_pair's_order": {"agree": 1, "disagree": 0}}, "all methods": {"on_each_member's_sign": {"agree": 2, "disagree": 0}, "on_each_pair's_order": {"agree": 1, "disagree": 0}}, "HSE06-D3(BJ) against r²SCAN+rVV10": {"on_each_member's_sign": {"agree": 2, "disagree": 0}, "on_each_pair's_order": {"agree": 1, "disagree": 0}, "mean_difference": 0.085, "mean_absolute_difference_as_percent_of_the_mean_size": 6.3, "mean_absolute_difference_in_changes_between_members_as_percent_of_their_mean_size": 5.9}, "rev-vdW-DF2 against r²SCAN+rVV10": {"on_each_member's_sign": {"agree": 2, "disagree": 0}, "on_each_pair's_order": {"agree": 1, "disagree": 0}, "mean_difference": -0.05, "mean_absolute_difference_as_percent_of_the_mean_size": 3.7, "mean_absolute_difference_in_changes_between_members_as_percent_of_their_mean_size": 11.8}, "CCSD(T) on a cluster against r²SCAN+rVV10": {"on_each_member's_sign": {"agree": 2, "disagree": 0}, "on_each_pair's_order": {"agree": 1, "disagree": 0}, "mean_difference": 0.31, "mean_absolute_difference_as_percent_of_the_mean_size": 22.9, "mean_absolute_difference_in_changes_between_members_as_percent_of_their_mean_size": 0.0}, "RPBE against r²SCAN+rVV10": {"on_each_member's_sign": {"agree": 2, "disagree": 0}, "on_each_pair's_order": {"agree": 1, "disagree": 0}, "mean_difference": 0.185, "mean_absolute_difference_as_percent_of_the_mean_size": 13.7, "mean_absolute_difference_in_changes_between_members_as_percent_of_their_mean_size": 17.6}, "ωB97M-V on a cluster against r²SCAN+rVV10": {"on_each_member's_sign": {"agree": 2, "disagree": 0}, "on_each_pair's_order": {"agree": 1, "disagree": 0}, "mean_difference": 0.18, "mean_absolute_difference_as_percent_of_the_mean_size": 13.3, "mean_absolute_difference_in_changes_between_members_as_percent_of_their_mean_size": 0.0}}}, {"quantity": "the largest rise on the whole way from the reactants to the products, any desorption included, in eV", "methods_and_checks": ["Plane-wave PAW DFT on slabs in VASP 6.6.1, with no zero-point terms. A learned potential proposed the structures, r²SCAN+rVV10 converged them, and any other method is a single point on those. Where 17 saddles from the same search were set against experiments, mostly for small molecules on silicon and metals, r²SCAN+rVV10's energy from the gas was off by 0.38 eV on average (70% of their mean size), and too low in 16. Against seven measured activation energies of eliminations from silanes, halodisilanes and germanes in the gas, r²SCAN+rVV10 with zero-point terms was off by 0.18 eV on average (8%), and missed our mark on the changes between like reactions (0.28 eV off, or about 100% of their mean size). On those molecules ωB97M-V (7%) and CCSD(T) (5%) met our marks. The highest step of one atom's removal didn't predict the measured activation energies of eight whole etches of Si and SiO₂, and missed our mark. Three of those, all by halogens or their atoms, had a stage for which no path to a stable product was found, and the other five were off by 0.8 eV on average (about 80%). These checks, and any counts of repeated searches, are from calculations in our DFT code, another code. The quickest 26 of 28 steps that were searched afresh in both codes had the same sort of outcome, though in one a search found only a part of the path. Their r²SCAN+rVV10 barriers and other energies differed by a mean 0.018 eV (under 2%), and by at most 0.05 eV but for two reaction energies (0.13 and 0.28 eV), whose searches probably found different products. The other 2 weren't compared. RPBE has no dispersion term, so can put a state that dispersion binds, as it does a large adsorbed molecule, far too high. The methods' agreement is therefore also counted without it. A value “on a cluster” is a hybrid's on the slab, corrected to the named method on a cluster that is cut from it, and so isn't independent of that hybrid's."], "members": [{"member": "0, (*O)₂SiF₂, bond to *O (a back bond)", "note": "Its own record lists a doubt.", "r²SCAN+rVV10": 1.44, "CCSD(T) on a cluster": 1.75, "HSE06-D3(BJ)": 1.53, "rev-vdW-DF2": 1.4, "RPBE": 1.71, "ωB97M-V on a cluster": 1.62}, {"member": "1, (*O)SiF₃, bond to *O (a back bond)", "note": "Its own record lists a doubt.", "r²SCAN+rVV10": 1.27, "CCSD(T) on a cluster": 1.58, "HSE06-D3(BJ)": 1.35, "rev-vdW-DF2": 1.21, "RPBE": 1.47, "ωB97M-V on a cluster": 1.45}], "agreement": {"margin": 0.03, "all methods but CCSD(T) on a cluster and RPBE and ωB97M-V on a cluster": {"on_each_member's_sign": {"agree": 2, "disagree": 0}, "on_each_pair's_order": {"agree": 1, "disagree": 0}}, "all methods": {"on_each_member's_sign": {"agree": 2, "disagree": 0}, "on_each_pair's_order": {"agree": 1, "disagree": 0}}, "HSE06-D3(BJ) against r²SCAN+rVV10": {"on_each_member's_sign": {"agree": 2, "disagree": 0}, "on_each_pair's_order": {"agree": 1, "disagree": 0}, "mean_difference": 0.085, "mean_absolute_difference_as_percent_of_the_mean_size": 6.3, "mean_absolute_difference_in_changes_between_members_as_percent_of_their_mean_size": 5.9}, "rev-vdW-DF2 against r²SCAN+rVV10": {"on_each_member's_sign": {"agree": 2, "disagree": 0}, "on_each_pair's_order": {"agree": 1, "disagree": 0}, "mean_difference": -0.05, "mean_absolute_difference_as_percent_of_the_mean_size": 3.7, "mean_absolute_difference_in_changes_between_members_as_percent_of_their_mean_size": 11.8}, "CCSD(T) on a cluster against r²SCAN+rVV10": {"on_each_member's_sign": {"agree": 2, "disagree": 0}, "on_each_pair's_order": {"agree": 1, "disagree": 0}, "mean_difference": 0.31, "mean_absolute_difference_as_percent_of_the_mean_size": 22.9, "mean_absolute_difference_in_changes_between_members_as_percent_of_their_mean_size": 0.0}, "RPBE against r²SCAN+rVV10": {"on_each_member's_sign": {"agree": 2, "disagree": 0}, "on_each_pair's_order": {"agree": 1, "disagree": 0}, "mean_difference": 0.235, "mean_absolute_difference_as_percent_of_the_mean_size": 17.3, "mean_absolute_difference_in_changes_between_members_as_percent_of_their_mean_size": 41.2}, "ωB97M-V on a cluster against r²SCAN+rVV10": {"on_each_member's_sign": {"agree": 2, "disagree": 0}, "on_each_pair's_order": {"agree": 1, "disagree": 0}, "mean_difference": 0.18, "mean_absolute_difference_as_percent_of_the_mean_size": 13.3, "mean_absolute_difference_in_changes_between_members_as_percent_of_their_mean_size": 0.0}}}, {"quantity": "the saddle's energy from the gas, in eV", "methods_and_checks": ["Plane-wave PAW DFT on slabs in VASP 6.6.1, with no zero-point terms. A learned potential proposed the structures, r²SCAN+rVV10 converged them, and any other method is a single point on those. Where 17 saddles from the same search were set against experiments, mostly for small molecules on silicon and metals, r²SCAN+rVV10's energy from the gas was off by 0.38 eV on average (70% of their mean size), and too low in 16. Against seven measured activation energies of eliminations from silanes, halodisilanes and germanes in the gas, r²SCAN+rVV10 with zero-point terms was off by 0.18 eV on average (8%), and missed our mark on the changes between like reactions (0.28 eV off, or about 100% of their mean size). On those molecules ωB97M-V (7%) and CCSD(T) (5%) met our marks. The highest step of one atom's removal didn't predict the measured activation energies of eight whole etches of Si and SiO₂, and missed our mark. Three of those, all by halogens or their atoms, had a stage for which no path to a stable product was found, and the other five were off by 0.8 eV on average (about 80%). These checks, and any counts of repeated searches, are from calculations in our DFT code, another code. The quickest 26 of 28 steps that were searched afresh in both codes had the same sort of outcome, though in one a search found only a part of the path. Their r²SCAN+rVV10 barriers and other energies differed by a mean 0.018 eV (under 2%), and by at most 0.05 eV but for two reaction energies (0.13 and 0.28 eV), whose searches probably found different products. The other 2 weren't compared. RPBE has no dispersion term, so can put a state that dispersion binds, as it does a large adsorbed molecule, far too high. The methods' agreement is therefore also counted without it. A value “on a cluster” is a hybrid's on the slab, corrected to the named method on a cluster that is cut from it, and so isn't independent of that hybrid's."], "members": [{"member": "0, (*O)₂SiF₂, bond to *O (a back bond)", "note": "Its own record lists a doubt.", "r²SCAN+rVV10": 1.16, "CCSD(T) on a cluster": 1.45, "HSE06-D3(BJ)": 1.22, "rev-vdW-DF2": 1.14, "RPBE": 1.71, "ωB97M-V on a cluster": 1.32}, {"member": "1, (*O)SiF₃, bond to *O (a back bond)", "note": "Its own record lists a doubt.", "r²SCAN+rVV10": 1.08, "CCSD(T) on a cluster": 1.42, "HSE06-D3(BJ)": 1.17, "rev-vdW-DF2": 1.05, "RPBE": 1.49, "ωB97M-V on a cluster": 1.26}], "agreement": {"margin": 0.03, "all methods but CCSD(T) on a cluster and RPBE and ωB97M-V on a cluster": {"on_each_member's_sign": {"agree": 2, "disagree": 0}, "on_each_pair's_order": {"agree": 1, "disagree": 0}}, "all methods": {"on_each_member's_sign": {"agree": 2, "disagree": 0}, "on_each_pair's_order": {"agree": 0, "disagree": 0, "too_close_to_tell": 1}}, "HSE06-D3(BJ) against r²SCAN+rVV10": {"on_each_member's_sign": {"agree": 2, "disagree": 0}, "on_each_pair's_order": {"agree": 1, "disagree": 0}, "mean_difference": 0.075, "mean_absolute_difference_as_percent_of_the_mean_size": 6.7, "mean_absolute_difference_in_changes_between_members_as_percent_of_their_mean_size": 37.5}, "rev-vdW-DF2 against r²SCAN+rVV10": {"on_each_member's_sign": {"agree": 2, "disagree": 0}, "on_each_pair's_order": {"agree": 1, "disagree": 0}, "mean_difference": -0.025, "mean_absolute_difference_as_percent_of_the_mean_size": 2.2, "mean_absolute_difference_in_changes_between_members_as_percent_of_their_mean_size": 12.5}, "CCSD(T) on a cluster against r²SCAN+rVV10": {"on_each_member's_sign": {"agree": 2, "disagree": 0}, "on_each_pair's_order": {"agree": 0, "disagree": 0, "too_close_to_tell": 1}, "mean_difference": 0.315, "mean_absolute_difference_as_percent_of_the_mean_size": 28.1, "mean_absolute_difference_in_changes_between_members_as_percent_of_their_mean_size": 62.5}, "RPBE against r²SCAN+rVV10": {"on_each_member's_sign": {"agree": 2, "disagree": 0}, "on_each_pair's_order": {"agree": 1, "disagree": 0}, "mean_difference": 0.48, "mean_absolute_difference_as_percent_of_the_mean_size": 42.9, "mean_absolute_difference_in_changes_between_members_as_percent_of_their_mean_size": 175.0}, "ωB97M-V on a cluster against r²SCAN+rVV10": {"on_each_member's_sign": {"agree": 2, "disagree": 0}, "on_each_pair's_order": {"agree": 1, "disagree": 0}, "mean_difference": 0.17, "mean_absolute_difference_as_percent_of_the_mean_size": 15.2, "mean_absolute_difference_in_changes_between_members_as_percent_of_their_mean_size": 25.0}}}, {"quantity": "the adsorption energy, in eV", "methods_and_checks": ["Plane-wave PAW DFT on slabs in VASP 6.6.1, with no zero-point terms. A learned potential proposed the structures, r²SCAN+rVV10 converged them, and any other method is a single point on those. Where 17 saddles from the same search were set against experiments, mostly for small molecules on silicon and metals, r²SCAN+rVV10's energy from the gas was off by 0.38 eV on average (70% of their mean size), and too low in 16. Against seven measured activation energies of eliminations from silanes, halodisilanes and germanes in the gas, r²SCAN+rVV10 with zero-point terms was off by 0.18 eV on average (8%), and missed our mark on the changes between like reactions (0.28 eV off, or about 100% of their mean size). On those molecules ωB97M-V (7%) and CCSD(T) (5%) met our marks. The highest step of one atom's removal didn't predict the measured activation energies of eight whole etches of Si and SiO₂, and missed our mark. Three of those, all by halogens or their atoms, had a stage for which no path to a stable product was found, and the other five were off by 0.8 eV on average (about 80%). These checks, and any counts of repeated searches, are from calculations in our DFT code, another code. The quickest 26 of 28 steps that were searched afresh in both codes had the same sort of outcome, though in one a search found only a part of the path. Their r²SCAN+rVV10 barriers and other energies differed by a mean 0.018 eV (under 2%), and by at most 0.05 eV but for two reaction energies (0.13 and 0.28 eV), whose searches probably found different products. The other 2 weren't compared. RPBE has no dispersion term, so can put a state that dispersion binds, as it does a large adsorbed molecule, far too high. The methods' agreement is therefore also counted without it. A value “on a cluster” is a hybrid's on the slab, corrected to the named method on a cluster that is cut from it, and so isn't independent of that hybrid's."], "members": [{"member": "0, (*O)₂SiF₂, bond to *O (a back bond)", "note": "Its own record lists a doubt.", "r²SCAN+rVV10": -0.28, "CCSD(T) on a cluster": -0.29, "HSE06-D3(BJ)": -0.31, "rev-vdW-DF2": -0.26, "RPBE": 0.11, "ωB97M-V on a cluster": -0.3}, {"member": "1, (*O)SiF₃, bond to *O (a back bond)", "note": "Its own record lists a doubt.", "r²SCAN+rVV10": -0.19, "CCSD(T) on a cluster": -0.16, "HSE06-D3(BJ)": -0.18, "rev-vdW-DF2": -0.16, "RPBE": 0.02, "ωB97M-V on a cluster": -0.18}], "agreement": {"margin": 0.03, "all methods but CCSD(T) on a cluster and RPBE and ωB97M-V on a cluster": {"on_each_member's_sign": {"agree": 2, "disagree": 0}, "on_each_pair's_order": {"agree": 1, "disagree": 0}}, "all methods": {"on_each_member's_sign": {"agree": 0, "disagree": 1, "too_close_to_tell": 1}, "on_each_pair's_order": {"agree": 0, "disagree": 1}}, "HSE06-D3(BJ) against r²SCAN+rVV10": {"on_each_member's_sign": {"agree": 2, "disagree": 0}, "on_each_pair's_order": {"agree": 1, "disagree": 0}, "mean_difference": -0.01, "mean_absolute_difference_as_percent_of_the_mean_size": 8.5, "mean_absolute_difference_in_changes_between_members_as_percent_of_their_mean_size": 44.4}, "rev-vdW-DF2 against r²SCAN+rVV10": {"on_each_member's_sign": {"agree": 2, "disagree": 0}, "on_each_pair's_order": {"agree": 1, "disagree": 0}, "mean_difference": 0.025, "mean_absolute_difference_as_percent_of_the_mean_size": 10.6, "mean_absolute_difference_in_changes_between_members_as_percent_of_their_mean_size": 11.1}, "CCSD(T) on a cluster against r²SCAN+rVV10": {"on_each_member's_sign": {"agree": 2, "disagree": 0}, "on_each_pair's_order": {"agree": 1, "disagree": 0}, "mean_difference": 0.01, "mean_absolute_difference_as_percent_of_the_mean_size": 8.5, "mean_absolute_difference_in_changes_between_members_as_percent_of_their_mean_size": 44.4}, "RPBE against r²SCAN+rVV10": {"on_each_member's_sign": {"agree": 0, "disagree": 1, "too_close_to_tell": 1}, "on_each_pair's_order": {"agree": 0, "disagree": 1}, "mean_difference": 0.3, "mean_absolute_difference_as_percent_of_the_mean_size": 127.7, "mean_absolute_difference_in_changes_between_members_as_percent_of_their_mean_size": 200.0}, "ωB97M-V on a cluster against r²SCAN+rVV10": {"on_each_member's_sign": {"agree": 2, "disagree": 0}, "on_each_pair's_order": {"agree": 1, "disagree": 0}, "mean_difference": -0.005, "mean_absolute_difference_as_percent_of_the_mean_size": 6.4, "mean_absolute_difference_in_changes_between_members_as_percent_of_their_mean_size": 33.3}}}, {"quantity": "the reaction energy, in eV", "methods_and_checks": ["Plane-wave PAW DFT on slabs in VASP 6.6.1, with no zero-point terms. A learned potential proposed the structures, r²SCAN+rVV10 converged them, and any other method is a single point on those. Where 17 saddles from the same search were set against experiments, mostly for small molecules on silicon and metals, r²SCAN+rVV10's energy from the gas was off by 0.38 eV on average (70% of their mean size), and too low in 16. Against seven measured activation energies of eliminations from silanes, halodisilanes and germanes in the gas, r²SCAN+rVV10 with zero-point terms was off by 0.18 eV on average (8%), and missed our mark on the changes between like reactions (0.28 eV off, or about 100% of their mean size). On those molecules ωB97M-V (7%) and CCSD(T) (5%) met our marks. The highest step of one atom's removal didn't predict the measured activation energies of eight whole etches of Si and SiO₂, and missed our mark. Three of those, all by halogens or their atoms, had a stage for which no path to a stable product was found, and the other five were off by 0.8 eV on average (about 80%). These checks, and any counts of repeated searches, are from calculations in our DFT code, another code. The quickest 26 of 28 steps that were searched afresh in both codes had the same sort of outcome, though in one a search found only a part of the path. Their r²SCAN+rVV10 barriers and other energies differed by a mean 0.018 eV (under 2%), and by at most 0.05 eV but for two reaction energies (0.13 and 0.28 eV), whose searches probably found different products. The other 2 weren't compared. RPBE has no dispersion term, so can put a state that dispersion binds, as it does a large adsorbed molecule, far too high. The methods' agreement is therefore also counted without it. A value “on a cluster” is a hybrid's on the slab, corrected to the named method on a cluster that is cut from it, and so isn't independent of that hybrid's."], "members": [{"member": "0, (*O)₂SiF₂, bond to *O (a back bond)", "note": "Its own record lists a doubt. It's to the lowest product found, which is at another bond or site than the path. The path's own is +0.23 eV in r²SCAN+rVV10.", "r²SCAN+rVV10": 0.11, "HSE06-D3(BJ)": 0.07, "rev-vdW-DF2": 0.04, "RPBE": 0.1}, {"member": "1, (*O)SiF₃, bond to *O (a back bond)", "note": "Its own record lists a doubt.", "r²SCAN+rVV10": 0.29, "CCSD(T) on a cluster": 0.35, "HSE06-D3(BJ)": 0.25, "rev-vdW-DF2": 0.19, "RPBE": -0.15, "ωB97M-V on a cluster": 0.29}], "agreement": {"margin": 0.03, "all methods but RPBE and CCSD(T) on a cluster and ωB97M-V on a cluster": {"on_each_member's_sign": {"agree": 2, "disagree": 0}, "on_each_pair's_order": {"agree": 1, "disagree": 0}}, "all methods": {"on_each_member's_sign": {"agree": 1, "disagree": 1}, "on_each_pair's_order": {"agree": 0, "disagree": 1}}, "HSE06-D3(BJ) against r²SCAN+rVV10": {"on_each_member's_sign": {"agree": 2, "disagree": 0}, "on_each_pair's_order": {"agree": 1, "disagree": 0}, "mean_difference": -0.04, "mean_absolute_difference_as_percent_of_the_mean_size": 20.0, "mean_absolute_difference_in_changes_between_members_as_percent_of_their_mean_size": 0.0}, "rev-vdW-DF2 against r²SCAN+rVV10": {"on_each_member's_sign": {"agree": 2, "disagree": 0}, "on_each_pair's_order": {"agree": 1, "disagree": 0}, "mean_difference": -0.085, "mean_absolute_difference_as_percent_of_the_mean_size": 42.5, "mean_absolute_difference_in_changes_between_members_as_percent_of_their_mean_size": 16.7}, "RPBE against r²SCAN+rVV10": {"on_each_member's_sign": {"agree": 1, "disagree": 1}, "on_each_pair's_order": {"agree": 0, "disagree": 1}, "mean_difference": -0.225, "mean_absolute_difference_as_percent_of_the_mean_size": 112.5, "mean_absolute_difference_in_changes_between_members_as_percent_of_their_mean_size": 238.9}}}]}